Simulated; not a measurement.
{"formula": "TiNi4Pt", "space_group": "F-43m", "property": "optical response and colour of a metal", "method": {"name": "r²SCAN", "program": "dft", "known_error": "In our tests on 21 metals, its reflectance near 633 nm missed the measured one by 4 percentage points in the median, but by 19 to 28 in copper, TiN and AuAl₂, and in an earlier test by 38 in VN."}, "notes": ["The spectrum is that of independent particles, without local fields or spin–orbit coupling. The free electrons' damping isn't calculated, but taken as 0.1 eV. The transitions between bands are smeared by 0.1 eV, and their lifetimes, which would smooth peaks and dips, are left out.", "A reflectance is a flat surface's at normal incidence, and the colour is that of its mirror reflection in daylight. They and ε are means over polarisations. The film is free-standing and has that mean ε, and the sunlight is AM1.5G. The sphere is far smaller than the wavelength, and a value for a range is a mean over photon energy.", "These are the figures of the magnetic order that is given, and can change much with that order. The plasma energy and colour can be far off if the moments are false.", "The lowest plasmon is taken as the first energy at which ε₁ rises through zero with an ε₂ under 2, or under 5 if that zero is sharp."], "caution": "The crystal's structure or ground state is in some doubt; see the notes after the results.", "values": {"unscreened_plasma_energy_of_free_electrons_eV": 3.04, "lowest_plasmon_eV": null, "interband_onset_eV": null, "reflectance_percent": {"450 nm": 64, "550 nm": 63, "633 nm": 63, "650 nm": 63}, "permittivity_at_633_nm": {"ε1": -4.7, "ε2": 29}, "interband_ε2": {"0.5 eV": 89, "0.75 eV": 100, "1 eV": 69, "1.25 eV": 43, "1.5 eV": 40, "2 eV": 29, "3 eV": 19, "5 eV": 6.2}, "plasmonic_quality_−ε1/ε2_at_633_nm": 0.16, "colour_CIELAB": {"L*": 83, "a*": 1, "b*": -1, "C*": 1}, "sunlight_absorbed_by_an_opaque_piece_percent": 34, "daylight_through_a_10_nm_film_percent": 15, "absorption_of_a_small_sphere_in_water_um2_per_um3": {"400 to 700 nm": 10, "700 to 1350 nm": 3.3}, "mean_interband_ε2_from_800_to_2500_nm": 68}, "structure": {"cell": {"a": 6.596}, "sites": [["Ti", "4a", 0, 0, 0], ["Ni", "16e", 0.6245, 0.6245, 0.6245], ["Pt", "4c", 0.25, 0.25, 0.25]], "relaxed_in": "r²SCAN", "starting_structure": "a calculated one from the Alexandria database"}, "ground_state": {"method": "r²SCAN", "program": "dft", "energy_above_hull_meV_per_atom": 48, "magnetic_order": "ferromagnetic"}, "notes_on_the_results": {"notes": ["The mean ε₁ first rises through zero at 0.28 eV, but with an ε₂ of 132 that is too damped to count as a plasmon. The mean ε has no plasmon up to 24 eV.", "The mean ε₂ of the transitions between bands is already over 1 at 0.3 eV, the lowest energy that is looked at, so no onset is given.", "The absorption of a small sphere of it in water has no strong, clear peak between 0.5 and 5 eV, but rises to 83 μm² per μm³ by 5 eV. The sphere's plasmon needs ε₁ near −3.5 and a small ε₂.", "The remaining notes are on the crystal's structure and ground state.", "DFT often gives a metal weak moments that the real one lacks, so this one's may not be real."]}, "run_times": {"this_property": ["r²SCAN single point with independent-particle optics (6 atoms, 11×11×11 k-mesh, 106 bands, k·p interpolation between the k-points, spin-polarised): 93 s on 4 vCPUs (AMD EPYC)."]}}